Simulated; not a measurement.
{"formula": "Cu2Fe3Ti(PO4)6", "space_group": "P1", "property": "relaxed structure and formation energy", "method": {"name": "r²SCAN+U (U = 2.5 eV on Fe and 1.4 eV on Ti)", "program": "dft", "known_error": "On oxides and halides with a U in our tests, it missed measured formation enthalpies by 0.03 eV per atom and volumes by 1% on average. Its competing phases and elements may have used any of our builds. Put on one zero, their energies agreed within 0.13 meV per atom in nine of ten, but about one magnetic run in fifty ended in another state."}, "notes": ["A learned potential took the relaxation's first steps, and DFT finished it. No distortion of lower symmetry was looked for, except any that an order of spins or orbitals brings, so the crystal may be unstable against one.", "The hull is built from a list of measured and predicted phases of these elements, in the same method. Most of those were relaxed by a learned potential and then loosely by DFT, which in a few left the potential's cell as it was.", "The energies of the metals with a U, and of O₂, F₂ and Cl₂, each have a shift that is fitted to measured formation enthalpies.", "The states at the Fermi level are averaged over about 0.1 eV.", "A label such as Cu1 counts that element's sites, in the structure's order.", "The formation energy is relative to fcc Cu, Fe's fitted energy, Ti's fitted energy, black P (measured enthalpies usually start from red P or else from white P, which lies higher) and O₂'s fitted energy.", "r²SCAN binds monovalent Cu in oxides too weakly against divalent Cu and the metal, by about 0.1 eV for each Cu atom in our test against measurement. So it makes Cu₂O unstable against CuO and Cu, though the real one is stable.", "r²SCAN+U can choose the wrong magnetic order, or give one to a crystal that really has none."], "caution": "Some of these results are doubtful; see the notes after them.", "structure": {"cell": {"a": 8.301, "b": 8.34, "c": 8.543, "alpha": 118.97, "beta": 91.51, "gamma": 118.28}, "sites": [["Cu", "1a", 0, 0, 0], ["Cu", "1a", 0.4985, 0.9985, 0.4977], ["Fe", "1a", 0.1421, 0.7092, 0.8507], ["Fe", "1a", 0.6401, 0.7103, 0.3521], ["Fe", "1a", 0.8574, 0.2931, 0.1492], ["Ti", "1a", 0.359, 0.2924, 0.6482], ["P", "1a", 0.0529, 0.7947, 0.5397], ["P", "1a", 0.2434, 0.4828, 0.0361], ["P", "1a", 0.4544, 0.2061, 0.2513], ["P", "1a", 0.5445, 0.8002, 0.7507], ["P", "1a", 0.7547, 0.5229, 0.9662], ["P", "1a", 0.9446, 0.209, 0.4595], ["O", "1a", 0.0218, 0.5771, 0.3896], ["O", "1a", 0.0604, 0.8326, 0.7371], ["O", "1a", 0.0819, 0.2938, 0.0461], ["O", "1a", 0.1102, 0.193, 0.5192], ["O", "1a", 0.1677, 0.5875, 0.9806], ["O", "1a", 0.2555, 0.0352, 0.0889], ["O", "1a", 0.258, 0.9767, 0.5639], ["O", "1a", 0.3163, 0.3708, 0.8816], ["O", "1a", 0.391, 0.8329, 0.8221], ["O", "1a", 0.3981, 0.6645, 0.2316], ["O", "1a", 0.4369, 0.166, 0.4131], ["O", "1a", 0.4884, 0.5661, 0.68], ["O", "1a", 0.4995, 0.4325, 0.3232], ["O", "1a", 0.5583, 0.8369, 0.5895], ["O", "1a", 0.5986, 0.3438, 0.7671], ["O", "1a", 0.6116, 0.1756, 0.1866], ["O", "1a", 0.684, 0.6386, 0.1144], ["O", "1a", 0.743, 0.9617, 0.9109], ["O", "1a", 0.7439, 0.0321, 0.4406], ["O", "1a", 0.8214, 0.4064, 0.0136], ["O", "1a", 0.8958, 0.8203, 0.4877], ["O", "1a", 0.9177, 0.7047, 0.9486], ["O", "1a", 0.9434, 0.1705, 0.2632], ["O", "1a", 0.982, 0.4305, 0.6075]], "relaxed_in": "r²SCAN+U (U = 2.5 eV on Fe and 1.4 eV on Ti)", "before_relaxation": {"source": "a calculated one from the Materials Project", "space_group": "R3", "cell": {"a": 8.622, "c": 20.839}, "sites": [["Cu", "3a", 0, 0, 0], ["Cu", "3a", 0, 0, 0.5002], ["Fe", "3a", 0, 0, 0.1435], ["Fe", "3a", 0, 0, 0.6439], ["Fe", "3a", 0, 0, 0.8556], ["Ti", "3a", 0, 0, 0.3557], ["P", "9b", 0.0008, 0.7066, 0.7494], ["P", "9b", 0.0385, 0.3717, 0.9157], ["O", "9b", 0.0023, 0.8042, 0.8104], ["O", "9b", 0.0064, 0.1918, 0.3091], ["O", "9b", 0.0164, 0.8355, 0.4216], ["O", "9b", 0.0225, 0.1848, 0.9245], ["O", "9b", 0.1388, 0.4675, 0.8551], ["O", "9b", 0.1391, 0.6707, 0.3552], ["O", "9b", 0.168, 0.4844, 0.2431], ["O", "9b", 0.1688, 0.6835, 0.7425]]}}, "values": {"formation_energy_eV_per_atom": -2.16, "energy_above_hull_meV_per_atom": 48, "band_gap_eV": 0.0, "states_at_fermi_level_per_eV_per_atom": 0.22, "unenhanced_sommerfeld_coefficient_mJ_per_K2_per_mol_of_atoms": 0.52, "density_g_per_cm3": 3.52, "volume_Å3_per_atom": 11.94, "magnetic_order": "ferrimagnetic", "kind_of_order_is_decided_in_this_method": false, "net_moment_μB_per_formula_unit": 4.35, "dimensions_of_bonding": 3, "is_polar": true, "nearest_neighbours_Å": {"P–O": 1.51, "Ti–O": 1.87, "Fe–O": 1.89, "Cu–O": 2.02}, "neighbours": {"Cu1": "6 O at 2.02 to 2.22 Å", "Cu2": "6 O at 2.03 to 2.34 Å", "Fe1, Fe2 and Fe3": "6 O at 1.89 to 2.16 Å [FeO₆ octahedron, uneven bonds, angles 72 to 104°]", "Ti": "6 O at 1.87 to 2.06 Å [TiO₆ octahedron, angles 75 to 101°]", "P1, P2, P3, P4, P5 and P6": "4 O at 1.51 to 1.57 Å", "O1, O5, O9, O13, O16, O17, O20, O21 and O24": "1 P at 1.51 Å and 1 Fe at 1.89 to 1.94 Å (P–O–Fe 147 to 157°)", "O2, O3, O6, O14, O18, O19, O22 and O23": "1 P at 1.54 to 1.56 Å, 1 Fe at 2.01 to 2.16 Å and 1 Cu at 2.02 to 2.22 Å", "O4, O8 and O12": "1 P at 1.54 Å and 1 Ti at 1.87 to 1.88 Å (P–O–Ti 151 to 158°)", "O7 and O11": "1 P at 1.57 Å, 1 Cu at 2.04 to 2.09 Å and 1 Ti at 2.05 to 2.06 Å", "O10": "1 P at 1.53 Å, 1 Fe at 2.01 Å (P–O–Fe 131°) and 1 Cu at 2.28 Å", "O15": "1 P at 1.55 Å, 1 Ti at 1.96 Å (P–O–Ti 133°) and 1 Cu at 2.34 Å"}, "shortest_distances_of_other_pairs_Å": {"Cu–Fe": 2.93, "Cu–Ti": 2.95}, "lowest_mixture_of_other_formulas": [{"formula": "Cu3Fe4(PO4)6", "space_group": "P-1", "share_of_atoms": 0.514, "formation_energy_eV_per_atom": -2.043, "structure_is_from": "OQMD"}, {"formula": "TiP2O7", "space_group": "P2_1/c", "share_of_atoms": 0.278, "formation_energy_eV_per_atom": -2.761, "structure_is_by_analogy": true}, {"formula": "CuFeO(PO4)", "space_group": "Pnma", "share_of_atoms": 0.111, "formation_energy_eV_per_atom": -1.872, "structure_is_from": "the Materials Project"}, {"formula": "FePO4", "space_group": "P-1", "share_of_atoms": 0.083, "formation_energy_eV_per_atom": -2.197, "structure_is_from": "the Materials Project"}, {"formula": "O2", "share_of_atoms": 0.014}], "energy_above_that_mixture_meV_per_atom": 48}, "notes_on_the_results": {"notes": ["The crystal's relaxation began in space group R3 with 36 atoms in the primitive cell, and didn't keep that symmetry.", "Through its 6 O, Cu1 shares faces with 2 Fe, and corners with 6 P. Through its 6 O, Cu2 shares faces with 1 Fe and 1 Ti, and corners with 6 P. Through its 6 O, each Fe shares a face with 1 Cu, and corners with 6 P. Through its 6 O, Ti shares a face with 1 Cu, and corners with 6 P. Through its 4 O, each P shares corners with 2 Cu, 3 Fe and 1 Ti.", "The FePO₄ in the mixture lies 17 meV per atom below a measured form, which is in space group P3_121 (COD 1518115).", "No other structure of this formula was found to lie lower.", "The magnetic order is undecided, since the lowest states are too close to rank with confidence.", "The magnetic order is in doubt, since the runs that ranked the orders may have filled the orbitals differently.", "Occupations of the d shells' natural orbitals, out of 1 for each spin, with U = 2.5 eV on Fe and 1.4 eV on Ti: Fe1, majority 1.00, 0.99 × 2, 0.98, 0.97 and minority 0.23, 0.21, 0.11 × 2, 0.08; Fe2, majority 1.00, 0.99 × 4 and minority 0.22, 0.21, 0.11, 0.10, 0.08; Fe3, majority 1.00, 0.99 × 3, 0.98 and minority 0.22, 0.21, 0.11 × 2, 0.08; Ti, 0.28, 0.27, 0.18, 0.17, 0.14 in both spins.", "The electrons with a U may settle in several states, and this is the lowest that a search found in this cell.", "Its Fermi level lies about 0.2 eV below a gap of about 0.4 eV, with 1 hole between them for every 36 atoms.", "The crystal comes out as a metal with its U, which suits insulators: a U favours moments, and an order of charges or orbitals that would open a gap can be missed."]}, "run_times": {"relaxation_and_ground_state": ["The learned potential PET-OMat, first guess at the structure, which DFT may not use (36 atoms): 14 s on 4 vCPUs (AMD EPYC).", "r²SCAN+U single point, 126 runs: from 15 s (36 atoms, 50 k-points, spin-polarised, light settings) to 8.2 min (72 atoms, 108 k-points, spin-polarised) on 16 vCPUs, summing to 3.0 h.", "r²SCAN+U search for the lowest filling of the orbitals, 2 runs (36 atoms, spin-polarised, light settings): 4.6 min (9 k-points) and 7.0 min (8 k-points) on 4 vCPUs (AMD EPYC).", "r²SCAN+U search for the lowest filling of the orbitals (72 atoms, 4 k-points, spin-polarised, light settings): 45 s on 16 vCPUs (AMD EPYC).", "r²SCAN+U relaxation, 18 runs (spin-polarised): from 66 s (36 atoms, 98 k-points, 6 steps) to 15 min (72 atoms, 60 k-points, 10 steps) on 16 vCPUs, summing to 2.2 h.", "r²SCAN+U single point, 4 runs: from 53 s (36 atoms, 50 k-points, light settings) to 2.2 min (72 atoms, 25 k-points, spin-polarised, light settings) on 16 vCPUs (AMD EPYC), summing to 6.2 min.", "r²SCAN+U single point with band energies, 2 runs (36 atoms, 6×6×6 k-mesh, spin-polarised): 2.3 min (bands at 15 k-points) and 6.3 min (bands at 260 k-points) on 16 vCPUs (AMD EPYC).", "Together these used 89 vCPU-hours."]}}